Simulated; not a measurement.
{"formula": "KHoCr2O8", "space_group": "P-3m1", "property": "band gap", "method": {"name": "HSE06, without phonons or spin–orbit coupling", "program": "our DFT code", "known_error": "We have no test on chromates, and in our tests on 35 oxides of other early transition metals with wide gaps, HSE06 lay 1.0 eV above the measured edge of absorption on average."}, "notes": ["The chromate ion also absorbs light below this gap, by an excitation within the ion, so the gap is no edge of absorption.", "Real 4f levels can lie within the gap, and absorb light below it.", "The remaining notes are on the crystal's structure and ground state.", "Ho is calculated as trivalent, with its 4f electrons held in the core, so their moment and levels are left out. Its PAW file is pslibrary's, regenerated with an added f projector that was set by agreement with VASP."], "values": {"band_gap_eV": 3.99, "gap_type": "direct", "valence_top_at": "Γ", "conduction_bottom_at": "Γ", "least_direct_gap_eV": 3.99}, "structure": {"cell": {"a": 5.685, "c": 7.428}, "sites": [["K", "1a", 0, 0, 0], ["Ho", "1b", 0, 0, 0.5], ["Cr", "2d", "1/3", "2/3", 0.2377], ["O", "2d", "1/3", "2/3", 0.0234], ["O", "6i", 0.1747, 0.8253, 0.311]], "relaxed_in": "r²SCAN", "starting_structure": "a calculated one from the Alexandria database"}, "ground_state": {"method": "r²SCAN", "program": "our DFT code", "energy_above_hull_meV_per_atom": 0, "band_gap_eV": 2.9, "magnetic_order_without_4f_moments": "none"}, "run_times": {"this_property": ["Our DFT code, HSE06 single point with band energies (12 atoms, 48 k-points, bands at 4 k-points): 59 s on 16 vCPUs (Intel Xeon)."]}}